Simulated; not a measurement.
{"film": "hydrogenated amorphous silicon nitride (SiN:H) with 20% H", "guest": "K", "method": "Plane-wave PAW DFT in our DFT code, at Γ, in fixed periodic cells with one added atom of the guest. Many starts were proposed by a learned potential, and r²SCAN found every structure here, with a cutoff of 330 eV, coarse grids and a held total spin. Energies are single points at those structures, with a free spin and the program's search for lower electronic states, in r²SCAN, r²SCAN+rVV10 and PBEsol at 570 eV, and in HSE06 and DD-PBE0 at 510 eV. (The cutoffs are smooth, and the program's warnings quote their upper ends, 10% higher.) Another method may prefer another site, spin or path than r²SCAN's. DD-PBE0 is PBE0 with 1/ε∞ of exact exchange, here 0.28. A full shell with a wide gap was tested for a magnetic state only in r²SCAN. There is no spin–orbit coupling, and no thermal or zero-point term. A cell's highest filled and lowest empty Kohn–Sham levels are given where they lie at the guest, shifted for its images, which can put them outside the gap.", "cells": "The film is modelled by 5 periodic cells, with no surface, which were chosen from 12 for a low energy and a wide gap. Each was built from chosen groups, with no dangling bond, by Wooten, Winer and Weaire's bond switching on our own rough springs, at a chosen 2.5 g/cm³, so its chemistry is assumed, and a deposited film has more defects. The learned potential PET-MAD-S 1.6 then relaxed each, with or without a brief anneal, and kept whichever of 40 or more local disturbances lowered it, and r²SCAN+rVV10 relaxed it to zero stress. This record uses 4 of them. Once relaxed, the fourth has one twofold N.", "check_against_measurements": "We found no measured energy of solution or charge level to check these against. Ten ions' bonds in silica, two silicate glasses and As₂Se₃ were a mean of 3.7% from those in X-ray absorption, and mostly too long, which missed our mark of 3%. The measured ions have compensating charges nearby, which these lack, and six are in a glass of another composition.", "known_errors": "Cells scatter by a median 0.14 eV, and in 10 trials another seed's first search moved the stablest energy by a mean of 0.15 eV (each about 6% of a typical one), and at worst by 0.65 eV. In cells four times as large, 9 energies at charge +1 moved by a mean of 0.02 eV (about 1%), 16 at +2 by 0.10 eV (2%), and 10 at higher charges by 0.25 eV (5%), and at worst by 0.53 eV. About a tenth of charged sites have a potential that is centred away from the guest, and can be further off. VASP's r²SCAN, at the same structures, differed from 21 energies of solution by a mean of 0.04 eV (1.5%). A search twice as hard found a site over 0.1 eV lower for 16 of 81 charges, and ended that much higher for 3. Real films have rarer and deeper sites, and other defects, than a few small cells do, and their density may differ.", "film_alone": {"atoms_in_a_cell": {"Si": 44, "N": 62, "H": 26}, "density_g_per_cm3": 2.55, "r²SCAN_permittivity_at_Γ_as_a_median_of_three_cells": {"static": 6.71, "optical": 3.53}, "gap_at_Γ_eV": {"r²SCAN": 4.3, "r²SCAN+rVV10": 4.19, "PBEsol": 3.71, "HSE06": 5.17, "DD-PBE0": 6.19}, "flaws_summed_over_these_cells": {"N with 4 bonds": 1, "N with 2 bonds": 1}}, "definitions": "An energy of solution is that of moving one atom from its own crystal (bcc K, relaxed in each semilocal method on a dense mesh), or from the vacuum, to the lowest site found in a cell. Any electrons go to or from the middle of that method's gap. A real contact sets another Fermi level, and each eV higher adds the charge × 1 eV, so a negative energy needn't mean that the metal dissolves. A charge is the whole cell's, and needn't be the guest's oxidation state. Its images are corrected by Kumagai and Oba's scheme. Charges from 0 to +1 were tried. A learned potential relaxed over 100 starts in a cell, in its voids and its bonds, and at each charge r²SCAN relaxed the lowest few and some others. In cell 4 r²SCAN also started from low sites found there for Ba. The guest replaces no atom, so a slow reaction with the film could end lower. A charge has values only if r²SCAN leaves no loose electron, hole or spin in the film in at least half of the cells, though the film's own bonds may take up or give a pair of electrons. A level under 0 or over the gap lies in a band. Two of the film's atoms count as bonded up to 0.33 Å over their covalent radii's sum, unless both are Si, Ge, B or P and they share two or more N, O or C neighbours. A bond is listed as broken or made only if their distance also changes by over 0.5 Å, and a metal's contacts with metals, Si or Ge aren't listed.", "stablest_charge_at_mid-gap": {"r²SCAN": "+1", "r²SCAN+rVV10": "+1", "PBEsol": "+1", "HSE06": "+1", "DD-PBE0": "+1"}, "its_mean_energy_of_solution_eV": {"from_its_crystal": {"r²SCAN": -1.17, "r²SCAN+rVV10": -1.44, "PBEsol": -1.17}, "from_the_free_atom": {"r²SCAN": -2.02, "r²SCAN+rVV10": -2.36, "PBEsol": -2.09, "HSE06": -1.94, "DD-PBE0": -2.0}}, "references'_moments_μB": {"the_free_atom": 1.0}, "mean_charge_levels_over_the_valence_edge_eV": {"r²SCAN": {"+1/0": 2.64}, "r²SCAN+rVV10": {"+1/0": 2.62}, "PBEsol": {"+1/0": 2.54}, "HSE06": {"+1/0": 3.41}, "DD-PBE0": {"+1/0": 3.97}}, "methods_agree_on": {"the_stablest_charge": true, "the_sign_from_its_crystal": true, "the_sign_from_the_free_atom": true}, "by_charge": {"0": {"mean_from_its_crystal_eV": {"r²SCAN": -0.68, "r²SCAN+rVV10": -0.91, "PBEsol": -0.48}, "mean_from_the_free_atom_eV": {"r²SCAN": -1.52, "r²SCAN+rVV10": -1.83, "PBEsol": -1.41, "HSE06": -1.11, "DD-PBE0": -1.13}, "r²SCAN_lowest_sites": {"cell 1": {"from_its_crystal_eV": -0.88, "film's_bonds_changed": {"broken": {"Si–N": 1}}, "neighbours_Å": "H 2.69, H 2.72, N 2.80, N 2.90, H 2.92, N 2.95, N 3.28", "guest's_Bader_charge_e": 0.86, "cell's_moment_μB": 1.0, "atoms_within_3.6_Å_of_the_guest_xyz": "H 0.07 0.09 -2.69; H 1.74 0.41 2.05; N 0.34 -2.58 1.02; N -2.12 1.26 -1.52; H 2.43 1.41 -0.79; N 0.48 1.03 -2.71; N -1.40 2.44 0.87; H -0.70 2.92 0.31; H -2.31 -1.60 1.17; H -0.56 -2.65 1.49; N 3.12 -0.96 0.31; Si -0.90 2.14 -2.46; Si -2.74 2.06 -0.11; N -1.00 -2.96 -1.49; Si 0.39 -3.42 -0.50; H 2.58 2.19 0.87; H -3.09 0.49 1.56; Si 3.38 0.29 -0.88; Si 2.84 -0.57 1.99; N 1.81 -2.75 -1.33"}, "cell 2": {"from_its_crystal_eV": -0.22, "film's_bonds_changed": {"broken": {"Si–N": 1}, "made": {"Si–N": 1}}, "neighbours_Å": "H 2.51, N 2.68, N 2.75, N 2.75, N 2.78, N 2.96, N 3.01, N 3.16, N 3.23", "guest's_Bader_charge_e": 0.82, "cell's_moment_μB": 1.0, "atoms_within_3.6_Å_of_the_guest_xyz": "H 1.70 0.49 -1.78; N -2.54 -0.86 0.05; N 2.18 -1.27 -1.09; N 0.78 2.62 -0.32; N -0.92 -1.72 1.98; N -2.29 1.82 0.45; N 2.38 0.96 1.58; N 1.35 1.10 -2.50; N -2.25 0.64 -2.12; Si 1.61 2.48 1.24; N 1.96 -1.80 1.84; Si -3.01 0.41 1.14; Si -2.81 -0.91 -1.65; N 0.31 -3.13 -1.27; Si 1.29 -2.16 -2.31; H 2.99 -0.79 -1.47; H 3.16 0.97 0.90; Si -2.40 -2.33 1.00; Si 2.83 -2.08 0.36; Si -2.59 2.08 -1.26; Si 0.49 -2.63 2.38; H 0.60 2.70 2.29"}, "cell 3": {"from_its_crystal_eV": -0.3, "film's_bonds_changed": "none", "neighbours_Å": "H 2.45, H 2.48, N 2.69, N 2.84, H 2.86, N 2.87, N 2.95, N 3.02, N 3.04, N 3.04, N 3.13, Si 3.20", "guest's_Bader_charge_e": 0.79, "cell's_moment_μB": 1.0, "guest's_Hirshfeld_moment_μB": 0.05, "highest_filled_level": {"over_the_film's_valence_edge_eV": 2.05, "share_on_the_guest": 0.04}, "atoms_within_3.6_Å_of_the_guest_xyz": "H 0.72 1.58 -1.73; H 0.88 -0.78 -2.18; N -0.57 0.83 2.50; N 1.97 -0.59 1.95; H 2.27 1.61 0.64; N -2.72 0.43 0.81; N -1.52 -1.69 1.87; Si -1.97 -0.13 2.23; Si 1.03 0.55 -2.76; N -2.15 0.75 -1.98; N -1.55 2.60 -0.23; N 2.89 -0.48 -0.81; Si 2.98 0.30 0.77; Si -3.02 -0.22 -0.75; N -2.49 -1.81 -0.57; Si -1.03 -2.72 -1.32; Si 0.89 0.08 3.18; H -1.07 -2.20 2.62"}, "cell 4": {"from_its_crystal_eV": -1.31, "film's_bonds_changed": {"broken": {"Si–N": 3}, "made": {"Si–N": 2}}, "neighbours_Å": "H 2.49, N 2.68, N 2.72, H 2.72, H 2.77, N 2.85, N 2.90, N 3.09", "guest's_Bader_charge_e": 0.84, "cell's_moment_μB": 1.0, "guest's_Hirshfeld_moment_μB": 0.01, "highest_filled_level": {"over_the_film's_valence_edge_eV": 0.7, "share_on_the_guest": 0.0}, "lowest_empty_level": {"over_the_film's_valence_edge_eV": 2.92, "share_on_the_guest": 0.01}, "atoms_within_3.6_Å_of_the_guest_xyz": "H 0.37 0.02 -2.46; N 2.62 0.54 0.13; N -0.56 -2.48 0.96; H 1.82 -1.64 -1.18; H -1.28 -2.41 0.24; H -1.73 1.62 1.43; N 1.64 -0.60 2.25; N 1.16 2.30 -1.34; N -1.26 -0.47 2.78; Si 0.86 1.40 -2.79; Si 0.38 0.08 3.24; Si 2.62 2.05 -0.39; H 0.28 1.54 3.04; Si 3.02 0.33 1.70; Si -2.40 0.80 2.47; Si -1.48 -2.16 2.40"}}}, "+1": {"mean_from_its_crystal_eV": {"r²SCAN": -1.17, "r²SCAN+rVV10": -1.44, "PBEsol": -1.17}, "mean_from_the_free_atom_eV": {"r²SCAN": -2.02, "r²SCAN+rVV10": -2.36, "PBEsol": -2.09, "HSE06": -1.94, "DD-PBE0": -2.0}, "r²SCAN_lowest_sites": {"cell 1": {"from_its_crystal_eV": -0.98, "charge_correction_in_that_eV": 0.28, "film's_bonds_changed": "none", "neighbours_Å": "H 2.65, H 2.67, N 2.73, N 2.86, H 2.87, N 2.96, N 3.31", "guest's_Bader_charge_e": 0.86, "cell's_moment_μB": 0, "atoms_within_3.6_Å_of_the_guest_xyz": "H 1.79 0.48 1.89; H 0.36 0.16 -2.64; N 0.40 -2.57 0.83; N -1.98 1.24 -1.64; H -2.23 -1.50 1.01; N -1.28 2.58 0.67; H -0.50 -2.68 1.29; N 0.67 1.13 -2.79; H 2.55 1.51 -0.98; H -0.56 3.10 0.19; N 3.19 -0.87 0.14; H -2.99 0.56 1.39; Si -2.63 2.14 -0.29; Si -0.79 2.04 -2.64; N -0.91 -2.86 -1.69; Si 0.49 -3.35 -0.72; Si 2.91 -0.48 1.82; H 2.71 2.18 0.74"}, "cell 2": {"from_its_crystal_eV": -1.21, "charge_correction_in_that_eV": 0.28, "film's_bonds_changed": "none", "neighbours_Å": "H 2.52, N 2.68, N 2.72, N 2.76, N 2.85, N 3.01, N 3.05, N 3.22, N 3.26", "guest's_Bader_charge_e": 0.83, "cell's_moment_μB": 0, "atoms_within_3.6_Å_of_the_guest_xyz": "H 1.74 0.49 -1.75; N -2.58 -0.71 0.06; N 0.75 2.60 -0.26; N 2.19 -1.29 -1.06; N -1.01 -1.73 2.02; N 1.31 1.10 -2.44; N 2.34 0.94 1.63; N -2.35 1.87 0.50; Si 1.56 2.46 1.30; N 1.89 -1.80 1.89; N -2.38 0.69 -2.12; Si -3.06 0.49 1.20; N 0.30 -3.11 -1.21; Si -2.41 -2.12 0.99; Si 1.29 -2.17 -2.29; H 3.13 0.97 0.97; Si -2.87 -0.88 -1.64; H 3.02 -0.84 -1.44; Si 2.79 -2.08 0.42; Si -2.63 2.11 -1.21; H 0.54 2.66 2.35"}, "cell 3": {"from_its_crystal_eV": -0.97, "charge_correction_in_that_eV": 0.29, "film's_bonds_changed": "none", "neighbours_Å": "H 2.43, H 2.48, N 2.68, N 2.83, N 2.86, H 2.86, N 2.98, N 2.99, N 2.99, N 3.04, N 3.06", "guest's_Bader_charge_e": 0.81, "cell's_moment_μB": 0, "atoms_within_3.6_Å_of_the_guest_xyz": "H 0.62 1.55 -1.76; H 0.80 -0.81 -2.20; N -0.61 0.82 2.48; N 1.95 -0.59 1.96; N -2.73 0.36 0.78; H 2.28 1.61 0.65; N 2.82 -0.49 -0.81; Si -1.99 -0.17 2.22; Si 0.95 0.52 -2.78; N -2.29 -1.84 -0.55; N -1.51 -1.74 1.90; N -1.62 2.56 -0.26; N -2.19 0.71 -2.01; Si 2.95 0.29 0.77; Si -3.00 -0.28 -0.79; Si 0.85 0.08 3.18; Si -1.25 -2.86 -1.53"}, "cell 4": {"from_its_crystal_eV": -1.52, "charge_correction_in_that_eV": 0.28, "film's_bonds_changed": "none", "neighbours_Å": "N 2.66, N 2.84, N 2.90, N 2.95, N 3.05, N 3.06, N 3.19, N 3.24", "guest's_Bader_charge_e": 0.84, "cell's_moment_μB": 0, "atoms_within_3.6_Å_of_the_guest_xyz": "N 1.60 -1.51 -1.50; N 0.18 -2.67 0.97; N 0.38 2.14 -1.91; N -1.31 2.61 0.43; H 0.05 1.47 -2.60; N 2.97 -0.24 0.67; N -2.88 0.52 -0.87; H 2.03 2.21 0.75; N -0.52 1.38 2.83; Si 0.29 -1.97 2.56; H -0.78 -3.00 0.93; N 1.46 -0.68 2.82; Si -2.80 1.69 0.44; N -1.31 -1.24 2.83; Si 2.96 -1.50 -0.49; H -3.34 -0.32 -0.53; Si -0.97 3.04 -1.27; Si 3.16 1.41 0.23; N -2.94 0.63 1.76; H -1.55 0.06 -3.12; Si -1.88 0.36 3.03"}}}}, "doubts": ["Some of these results are doubtful; see the notes after them."], "notes_on_the_results": {"doubts": ["At charge 0 in cell 1, in r²SCAN, r²SCAN+rVV10, PBEsol, HSE06 and DD-PBE0, much of the spin lies in the film, away from the guest.", "At charge 0 in cell 2, in r²SCAN, r²SCAN+rVV10 and PBEsol, an electron lies in the film, away from the guest.", "At charge 0 in cell 2, in HSE06 and DD-PBE0, much of the spin lies in the film, away from the guest.", "At charge 0 in cell 4, the charge may only just stay at the guest, as it didn't in the search's first look, which can have been at another site.", "At charge +1 in cell 4, the guest binds to or undoes a flaw of the cell's own (N with 2 bonds), which may hold some of the charge, and may be rarer in a real film."]}, "run_times": ["the guest's starting places, by geometry alone, 4 runs: 11 to 12 s each on 4 vCPUs (AMD EPYC).", "relaxations with a learned potential, and not DFT, 16 runs (133 atoms): 4 to 41 s each on one shared H100.", "relaxations at each charge, in r²SCAN at the searches' cutoff, in our DFT code, 4 runs (133 atoms): 411 to 876 s each on 8 vCPUs (AMD EPYC).", "relaxations at each charge, in r²SCAN at the searches' cutoff, in our DFT code, 3 runs (133 atoms): 39 to 152 s each on 4 vCPUs (AMD EPYC, AMD EPYC 9755).", "single points in r²SCAN, then r²SCAN+rVV10, then PBEsol, with the search for lower states, in our DFT code, 12 runs (132 to 133 atoms): 40 to 357 s each on 8 vCPUs (AMD EPYC, AMD EPYC 9755).", "single points in HSE06, then DD-PBE0, with the search for lower states, in our DFT code, 11 runs (132 to 133 atoms): 12 to 38 s each on one H200.", "relaxations of the film with the guest taken out, in r²SCAN at the searches' cutoff, in our DFT code, 5 runs (132 atoms): 84 to 433 s each on 4 vCPUs (AMD EPYC, AMD EPYC 9755).", "single points in r²SCAN, with the search for lower states, in our DFT code (132 atoms): 46 s on 8 vCPUs (AMD EPYC 9755).", "single points in HSE06, then DD-PBE0, with the search for lower states, in our DFT code (133 atoms): 30 s on one H100.", "the free atom in r²SCAN, in our DFT code (1 atoms): 40 s on 8 vCPUs (AMD EPYC).", "the free atom in r²SCAN+rVV10, in our DFT code (1 atoms): 37 s on 8 vCPUs (AMD EPYC).", "the free atom in PBEsol, in our DFT code (1 atoms): 19 s on 8 vCPUs (AMD EPYC).", "the free atom in HSE06, in our DFT code (1 atoms): 25 s on 8 vCPUs (AMD EPYC).", "the free atom in DD-PBE0, in our DFT code (1 atoms): 28 s on 8 vCPUs (AMD EPYC).", "the guest's own crystal, relaxed in r²SCAN, in our DFT code (1 atoms): 12 s on 8 vCPUs (AMD EPYC).", "the guest's own crystal, relaxed in r²SCAN+rVV10, in our DFT code (1 atoms): 15 s on 8 vCPUs (AMD EPYC).", "the guest's own crystal, relaxed in PBEsol, in our DFT code (1 atoms): 11 s on 8 vCPUs (AMD EPYC)."]}